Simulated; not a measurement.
{"formula": "CsAgVBr6", "space_group": "C2", "property": "effective masses", "method": {"name": "r²SCAN+U+rVV10 without spin–orbit coupling or phonons, as the bare bands' conductivity masses, averaged over each edge's carriers at 300 K", "program": "The DFT code and BoltzTraP2 26.3.1"}, "notes": ["A carrier's mass is the harmonic mean over directions.", "The distance to the next band is the least at one k-point, among the states within 0.1 eV of the edge.", "The moments are held in their order, which a real crystal may have lost at 300 K. Another order, even of nearly the same energy, can halve or double a heavy mass.", "Values are capped at 50 mₑ. A heavier mass is only rough, and the interpolation's noise can make it far too light.", "These masses can depend strongly on the U, and with the same U two codes differed by a quarter in one of our tests. Real carriers in such a crystal may hop as small polarons, which are left out.", "The remaining notes are on the crystal's structure and ground state.", "r²SCAN+U+rVV10 can choose the wrong magnetic order, or give one to a crystal that really has none.", "With a U, an order of the d orbitals can distort a crystal far more than it really does."], "caution": "Some of these results are doubtful; see the notes after them.", "structure": {"cell": {"a": 7.144, "b": 11.391, "c": 7.983, "beta": 93.71}, "sites": [["Cs", "2a", 0, 0, 0], ["Ag", "2b", 0, 0.6953, 0.5], ["V", "2b", 0, 0.349, 0.5], ["Br", "4c", 0.1273, 0.5221, 0.6888], ["Br", "4c", 0.1552, 0.2148, 0.7065], ["Br", "4c", 0.2018, 0.8525, 0.667]], "relaxed_in": "r²SCAN+U+rVV10 (U = 1 eV on V)", "starting_structure": "a calculated one from the Alexandria database"}, "values": {"electron_mass_mₑ": 12, "electron_masses_by_direction_mₑ": {"along b": 4.9, "along a": 25, "normal to the ab plane": "over 50"}, "electron_density_of_states_mass_mₑ": 10, "effective_density_of_conduction_states_at_300_K_per_cm3": 8.3e+20, "distance_to_the_next_conduction_band_of_its_spin_eV": 0.7, "hole_mass_mₑ": 4.4, "hole_masses_by_direction_mₑ": {"along b": 1.6, "along a": 12, "normal to the ab plane": "over 50"}, "hole_density_of_states_mass_mₑ": 4.3, "effective_density_of_valence_states_at_300_K_per_cm3": 2.3e+20, "distance_to_the_next_valence_band_of_its_spin_eV": 0.05}, "ground_state": {"method": "r²SCAN+U+rVV10", "program": "dft", "energy_above_hull_meV_per_atom": 89, "magnetic_order": "antiferromagnetic", "kind_of_order_is_decided_in_this_method": false}, "notes_on_the_results": {"notes": ["Electrons: 4.88 mₑ along b, 25.0 along a and 770 normal to the ab plane, with a harmonic mean of 12.2. Their density-of-states mass, with all bands and valleys, is 10.3 mₑ. At the edge's own wavevector, the next band of its spin lies 0.81 eV higher. Among the states within 0.1 eV of the edge, that vertical distance falls to about 0.70 eV.", "Holes: 1.65 mₑ along b, 12.5 along a and 1300 normal to the ab plane, with a harmonic mean of 4.36. Their density-of-states mass, with all bands and valleys, is 4.35 mₑ. At the edge's own wavevector, the next band of its spin lies 0.14 eV lower. Among the states within 0.1 eV of the edge, that vertical distance falls to about 0.05 eV.", "The gap of these bands, 0.44 eV, is well under HSE06's, 1.14, but HSE06 can overstate the gaps of such compounds, so either may be the nearer.", "The real crystal may be a metal, without these band edges.", "The magnetic cell is twice as large as the crystal's primitive cell. That folds the bands, so the next band can be the same one, brought from another wavevector.", "The remaining notes are on the crystal's structure and ground state.", "The crystal's relaxation began in space group P312 with 9 atoms in the primitive cell, and didn't keep that symmetry.", "The magnetic order is undecided, since the lowest states are too close to rank with confidence.", "The gap depends on the order: in r²SCAN+U+rVV10 and on the same k-points, another state, with a net moment of 1.0 μB per formula unit, has a gap that is 0.06 eV narrower.", "The crystal has moments on Ag, which has no U, and in our tests on such compounds the gap in r²SCAN+U+rVV10 was typically a third of HSE06's."], "on_the_method": {"known_error": "We have no test on magnets or on bands as narrow as its electrons' and holes', whose masses depend strongly on the functional and the U, and whose real carriers often hop as small polarons."}}, "run_times": {"this_property": ["r²SCAN+U+rVV10 single point with band energies, 6 runs (18 atoms, 64 k-points, spin-polarised): from 23 s (bands at 1 k-point) to 4.4 min (bands at 320 k-points) on 16 vCPUs (Intel Xeon), summing to 14 min.", "BoltzTraP2, band interpolation and Boltzmann transport (18 atoms, 12 bands, 315 irreducible k-points): 8 s on 4 vCPUs (AMD EPYC).", "Together these used 3.8 vCPU-hours."]}}